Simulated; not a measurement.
{"formula": "Ti4CSe5", "space_group": "C2/m", "property": "orbital make-up of the electronic states", "method": {"name": "r²SCAN, with Löwdin's projections of the states", "program": "our DFT code", "known_error": "In our tests on 61 crystals, our DFT code and VASP agreed within 0.05 eV on a centre and 1 point on a share nine times in ten, but another choice of orbitals often changes a share by 10 to 60% of itself, and typically moves a centre by 0.1 eV, or by 0.3 for an early metal's d and 0.7 for a metal's p."}, "notes": ["Our DFT code projects the states on free atoms' orbitals, made orthogonal by Löwdin's method, and our own script averages over energy, so counts and shares are approximate.", "A shell's centre is the mean energy of the middle 80% of its filled states, over all its element's atoms, and its marks are the means around their 10% and 90% points. Its count includes its share of the bonds, so a formally empty shell has one too.", "Energies are from the Fermi level, and states are counted down to −17 eV. A shell may have gaps between its marks, so its centre is a mean and needn't be a level. Weight in a distant band can pull a mark far out, and the centre too.", "Densities of states are of both spins, and are converged to about 5%, except beside narrow peaks and in dips. Those at the Fermi level are averaged over about 0.1 eV, so beside a steep edge they take in its tail.", "The rest of the states lies in shells that aren't named, such as most elements' outer s, or in no orbital, as between the atoms. Most metals' empty p shells aren't projected on, so their neighbours' counts and shares take in part of that weight.", "These states are calculated without spin–orbit coupling, which would split Se 4p."], "values": {"filled_shells": {"Ti 3d": {"electrons_per_atom": 2.8, "centre_eV": -2.67, "lower_mark_eV": null, "upper_mark_eV": -0.4}, "C 2p": {"electrons_per_atom": 3.5, "centre_eV": -3.41, "lower_mark_eV": -4.9, "upper_mark_eV": -2.4}, "Se 4p": {"electrons_per_atom": 4.5, "centre_eV": -3.05, "lower_mark_eV": -5.0, "upper_mark_eV": -1.1}}, "states_at_the_fermi_level_per_eV_per_atom": 0.47, "mean_states_per_eV_per_atom_in_ranges_from_the_fermi_level": {"−1.5 to 0 eV": 0.43, "−0.3 to 0 eV": 0.42, "0 to 0.3 eV": 0.42, "0 to 1.5 eV": 0.54}, "shares_at_the_fermi_level_percent": {"Ti 3d": 71, "Se 4p": 25, "C 2p": 1, "the rest": 2}, "states_at_the_fermi_level_per_eV_per_atom_of_its_element": {"Ti 3d": 0.84, "C 2p": 0.041, "Se 4p": 0.24}}, "structure": {"cell": {"a": 15.676, "b": 3.402, "c": 7.082, "beta": 102.25}, "sites": [["Ti", "4i", 0.1386, 0, 0.0684], ["Ti", "4i", 0.4992, 0, 0.2145], ["C", "2a", 0, 0, 0], ["Se", "2c", 0, 0, 0.5], ["Se", "4i", 0.3326, 0, 0.1738], ["Se", "4i", 0.338, 0, 0.6679]], "relaxed_in": "r²SCAN", "starting_structure": "a calculated one from the Alexandria database"}, "ground_state": {"method": "r²SCAN", "program": "our DFT code", "energy_above_hull_meV_per_atom": 74, "magnetic_order": "none"}, "notes_on_the_results": {"notes": ["Part of Ti 3d lies far down, among the s bands, which pull its lower mark down to −7.0 eV, so that isn't given as a value.", "Within 1.5 eV of the Fermi level the density of states, per eV and atom and averaged over about 0.1 eV, is highest (1.50) at the upper end of that range. Within 1.5 eV of the Fermi level it is lowest (0.29) at +0.85 eV."]}, "run_times": {"this_property": ["Our DFT code, r²SCAN single point with density of states (10 atoms, 605 k-points, 4,000-point k-mesh for the density of states): 71 s on 16 vCPUs (AMD EPYC)."]}}